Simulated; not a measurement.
{"formula": "ZnS", "space_group": "R3m", "property": "point defect", "of": {"defect": "Al on Zn's site", "site": ["Zn", "3a", 0, 0, 0.2667]}, "method": {"name": "HSE06 supercell at one k-point, with the atoms held where r²SCAN left them after a search in PBEsol, and corrected for its size", "program": "VASP 6.6.1, with our DFT code for the band gap and the permittivities, and pydefect 0.10.1 for the correction", "known_error": "Twenty donors' levels were 0.13 eV from measured ones on average, but the eight deeper than 0.1 eV were 0.3 off and the worst 1.2."}, "notes": ["A DX centre isn't ruled out, since the search has missed that deep state of charge −1 in other such donors. Only the nearest neighbours are listed, so longer bonds may be left out.", "The remaining notes are on the crystal's structure and ground state.", "The gap in r²SCAN is typically 20 to 30% too narrow, by our tests."], "caution": "Some of these results are doubtful; see the notes after them.", "values": {"host_band_gap_eV": 3.42, "stable_charges": [1, 0], "further_charges_may_be_stable": true, "transition_levels": [{"charges": "+1/0", "above_valence_band_eV": 3.38, "below_conduction_band_eV": 0.04, "kind": "shallow donor"}]}, "measured": ["Measured on ZnS (phase not stated): defect level below the conduction band 100 meV (for Al, donor).", "Measured on ZnS (phase not stated): defect level below the conduction band 180 meV (for Al, donor).", "Measured on ZnS (phase not stated): defect level below the conduction band 0.1 eV (for Al, donor, Al on Zn site).", "Measured on ZnS (phase not stated): defect level below the conduction band 74 meV (for Al, donor, cation site)."], "structure": {"cell": {"a": 3.807, "c": 46.802}, "sites": [["Zn", "3a", 0, 0, 0], ["Zn", "3a", 0, 0, 0.1334], ["Zn", "3a", 0, 0, 0.2667], ["Zn", "3a", 0, 0, 0.4001], ["Zn", "3a", 0, 0, 0.5335], ["S", "3a", 0, 0, 0.0499], ["S", "3a", 0, 0, 0.1833], ["S", "3a", 0, 0, 0.3166], ["S", "3a", 0, 0, 0.45], ["S", "3a", 0, 0, 0.5834]], "relaxed_in": "r²SCAN", "starting_structure": "a measured one from the Crystallography Open Database"}, "ground_state": {"method": "r²SCAN", "program": "our DFT code", "energy_above_hull_meV_per_atom": 0, "magnetic_order": "none"}, "notes_on_the_results": {"notes": ["Charges from +1 to −1 were calculated, in a supercell of 70 atoms whose images lie 10.1 Å apart. There, at one k-point, VASP relaxed twelve defect structures with PBEsol, and then, with r²SCAN, the best at each charge that the defect held. A relaxation stops, often at its first step in the second functional, once it is predicted to gain under 4 meV more in the first or 8 meV in the second, and that gain is counted. One that runs out of steps may have up to 50 meV left. The size correction (after Kumagai and Oba) uses a static permittivity of 8.3 to 8.7 by axis. Of three sites it is on the one that is lowest at a charge of +1, by 0.01 and 0.02 eV in PBEsol. Its other charges were started only there, and on another site its levels may differ. Of the five sites that Zn has, only three were calculated.", "VASP then ran HSE06 on four of the defect's structures and on the perfect cell, with the atoms held. Those are the states that were stable in r²SCAN or might become so, and the hybrid hasn't tested any other charge. The valence-band top is the perfect cell's highest level, moved by r²SCAN's step from its k-point to the true top, and the gap of 3.4 eV is HSE06's by our DFT code.", "As the Fermi level rises through the gap, the defect's charge goes from +1 to 0. (+1/0) is shallow: no deeper state of its electron was found, and a hydrogen-like model with a calculated band mass of 0.21 free-electron masses binds it by roughly 0.039 eV. No negative state was found to be stable in the gap (though the crossing (+1/−1) lies only 0.26 eV inside the conduction band).", "Counting from the valence-band top, the study from r²SCAN's energies, in the same gap, has (+1/0) shallow, about 0.039 eV from its own band's edge by a hydrogen-like model.", "At a charge of +1, it has 4 S at 2.27 Å, where Zn had 4 S at 2.33 Å.", "A shallow level's depth isn't the hybrid's own, since the model takes its mass and permittivity from the study in r²SCAN. HSE06 often makes so wide a gap too narrow, by a few tenths of an eV or, in the widest, by over 2 eV, so levels may lie further from one edge or both than is given, and one just inside the true gap may be missed.", "Another form of this crystal is 2 meV per atom lower, so this one may be unstable to a distortion that this supercell can't hold."]}, "run_times": {"this_property": ["Our DFT code, r²SCAN single point (10 atoms, 64 k-points): 6 s on 4 vCPUs (Intel Xeon).", "Our DFT code, HSE06 single point (10 atoms, 64 k-points): 31 s on 16 vCPUs (Intel Xeon).", "Our DFT code, r²SCAN single point with band energies (10 atoms, 121 k-points, bands at 4 k-points): 17 s on 4 vCPUs (Intel Xeon).", "Our DFT code, r²SCAN DFPT Γ-point phonons, permittivity and Born charges with their ground state (10 atoms, 100 k-points, 240-point k-mesh for the field's response in a reduced basis): 8.2 min on 16 vCPUs (Intel Xeon).", "pydefect, finite-size charge corrections, 18 runs: 2 to 4 s each on 4 vCPUs (AMD EPYC), summing to 48 s.", "Its runs, timed or not, include those on the perfect crystal, and the semilocal search for the defect's structures."]}}